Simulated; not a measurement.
{"formula": "Sc5RuRh4", "space_group": "P4/mmm", "property": "plasma frequency and Fermi velocity", "method": {"name": "r²SCAN", "program": "The DFT code and BoltzTraP2 26.3.1", "known_error": "In our tests on 28 metals, its plasma frequencies missed the measured ones by 13% in the median and were mostly too high, most of all in the magnets Fe and FeSn, at 1.7 and 2.6 times the measured."}, "notes": ["BoltzTraP2 interpolated the bands from 5400 irreducible k-points. The sums over the Fermi surface are at 300 K, without spin–orbit coupling. The plasma frequency is Drude's, unscreened. All electrons are taken to have one mean free path λ, which isn't calculated. Correlations that make electrons heavier are left out."], "structure": {"cell": {"a": 3.205, "c": 16.029}, "sites": [["Sc", "1a", 0, 0, 0], ["Sc", "2g", 0, 0, 0.2017], ["Sc", "2g", 0, 0, 0.4032], ["Ru", "1d", 0.5, 0.5, 0.5], ["Rh", "2h", 0.5, 0.5, 0.0998], ["Rh", "2h", 0.5, 0.5, 0.2988]], "relaxed_in": "r²SCAN", "starting_structure": "a calculated one from the Open Quantum Materials Database"}, "values": {"plasma_frequency_eV": 4.23, "rms_fermi_velocity_1e5_m_per_s": 6.34, "resistivity_times_mean_free_path_1e-16_ohm_m2": 19.1, "lowest_plasma_frequency_eV": 4.13, "highest_plasma_frequency_eV": 4.29, "resistivity_times_mean_free_path_along_best_axis_1e-16_ohm_m2": 18.0, "resistivity_times_mean_free_path_along_worst_axis_1e-16_ohm_m2": 21.5}, "ground_state": {"method": "r²SCAN", "program": "dft", "energy_above_hull_meV_per_atom": 6, "magnetic_order": "none"}, "notes_on_the_results": {"notes": ["The plasma frequency is 4.29 eV in the ab plane and 4.13 along c, with a root mean square of 4.23. On their own k-mesh, these sums have 0.28 states per eV and atom at the Fermi level.", "The resistivity times λ is 18.0 × 10⁻¹⁶ Ω m² in the ab plane and 21.5 along c, with a harmonic mean of 19.1."]}, "run_times": {"this_property": ["r²SCAN single point with band energies (10 atoms, 288 k-points, bands at 57 k-points): 17 s on 4 vCPUs (AMD EPYC).", "r²SCAN single point with band energies, 15 runs (10 atoms, 288 k-points): from 10 s (bands at 132 k-points) to 32 s (bands at 1,080 k-points) on 16 vCPUs (AMD EPYC), summing to 5.4 min.", "BoltzTraP2, band interpolation and Boltzmann transport, 5 runs (10 atoms, 12 bands): from 13 s (308 irreducible k-points) to 41 s (1,995 irreducible k-points) on 4 vCPUs (AMD EPYC), summing to 1.7 min.", "BoltzTraP2, band interpolation and Boltzmann transport (10 atoms, 12 bands, 5,400 irreducible k-points): 2.2 min on 32 vCPUs (Intel Xeon).", "Together these used 2.8 vCPU-hours."]}}